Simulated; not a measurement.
{"formula": "LaFeO3", "space_group": "Pnma", "property": "phonon spectrum", "method": {"name": "harmonic phonons by finite displacements in r²SCAN+U", "program": "The DFT code for the forces and phonopy 4.13 for the interpolation, with our own scripts for the force constants and sums", "known_error": "In our tests of r²SCAN on magnetic insulators, mostly with a U, the highest optical frequency at Γ, without any longitudinal shift, was typically 1% from the measured one and at worst 35% (17 crystals), and the entropy, which lacks the spins' part, up to 22% too low (4)."}, "notes": ["The force constants are from frozen waves at 8 distinct wavevectors, on a superlattice that is at least 11 Å across.", "The LO–TO splitting is from Born charges and ε∞ found by perturbation theory with PBEsol+U, on the crystal as relaxed in PBEsol+U, with a U of 3.5 eV on Fe, so the longitudinal modes and the highest frequency are less sure than the rest.", "The sums over the modes are given whether or not the crystal survives to each temperature, and leave out anharmonicity, thermal expansion and the spins' part.", "An instability between the calculated wavevectors could be missed, as could a weak one to a uniform strain.", "The Debye temperature is that of a Debye spectrum with the same mean frequency, and can lie far from the usual one, which rests on the sound waves.", "The dispersion's lines are in the reciprocal axes of the conventional cell, and run from Γ up to the wave that doubles the primitive cell. A point with * is interpolated, which is least sure for the lowest branches, and can make a real mode imaginary. At ζ = 0 the longitudinal modes have their shift for that direction.", "Wavevectors q are in the reciprocal axes of the conventional cell.", "The remaining notes are on the crystal's structure and ground state.", "In our tests on oxides, the gap in r²SCAN with a U missed measured ones by 0.5 eV on average, and was about as often too wide as too narrow.", "r²SCAN+U can choose the wrong magnetic order, or give one to a crystal that really has none."], "values": {"has_imaginary_modes": false, "highest_frequency_cm-1": 666, "optical_frequencies_at_gamma_cm-1": [84, 84, 103, 107, 112, 129, 136, 140, 142, 156, 156, 164, 166, 168, 168, 171, 181, 202, 233, 240, 250, 256, 260, 266, 273, 284, 294, 301, 303, 304, 307, 310, 310, 310, 322, 329, 335, 343, 391, 406, 413, 416, 421, 426, 428, 438, 490, 492, 499, 503, 517, 522, 524, 544, 593, 638, 666], "frequencies_at_zone_boundary_cm-1": {"q = (0, 1/2, 0)": [66, 66, 71, 71, 111, 111, 112, 112, 125, 125, 125, 125, 152, 152, 166, 166, 178, 178, 198, 198, 215, 215, 246, 246, 260, 260, 269, 269, 278, 278, 296, 296, 317, 317, 319, 319, 320, 320, 327, 327, 401, 401, 409, 409, 432, 432, 453, 453, 467, 467, 482, 482, 511, 511, 533, 533, 610, 610, 658, 658], "q = (1/2, 0, 1/2)": [68, 68, 83, 83, 100, 100, 100, 100, 104, 104, 142, 142, 166, 166, 173, 173, 203, 203, 207, 207, 240, 240, 242, 242, 265, 265, 273, 273, 281, 281, 294, 294, 300, 300, 331, 331, 339, 339, 343, 343, 377, 377, 381, 381, 430, 430, 490, 490, 491, 491, 499, 499, 516, 516, 526, 526, 598, 598, 634, 634], "q = (0, 0, 1/2)": [77, 77, 85, 85, 90, 90, 109, 109, 116, 116, 130, 130, 169, 169, 174, 174, 193, 193, 203, 203, 216, 216, 229, 229, 253, 253, 272, 272, 281, 281, 283, 283, 311, 311, 319, 319, 322, 322, 362, 362, 373, 373, 376, 376, 451, 451, 464, 464, 473, 473, 498, 498, 511, 511, 512, 512, 637, 637, 653, 653], "q = (1/2, 1/2, 0)": [81, 81, 81, 81, 96, 96, 96, 96, 119, 119, 119, 119, 184, 184, 184, 184, 200, 200, 200, 200, 244, 244, 244, 244, 268, 268, 268, 268, 282, 282, 282, 282, 310, 310, 310, 310, 355, 355, 355, 355, 377, 377, 377, 377, 467, 467, 467, 467, 482, 482, 482, 482, 488, 488, 488, 488, 648, 648, 648, 648], "q = (1/2, 1/2, 1/2)": [81, 81, 81, 81, 97, 97, 97, 97, 121, 121, 121, 121, 185, 185, 185, 185, 210, 210, 210, 210, 225, 225, 225, 225, 268, 268, 268, 268, 288, 288, 288, 288, 317, 317, 317, 317, 349, 349, 349, 349, 370, 370, 370, 370, 463, 463, 463, 463, 493, 493, 493, 493, 513, 513, 513, 513, 628, 628, 628, 628], "q = (1/2, 0, 0)": [82, 82, 85, 85, 95, 95, 114, 114, 115, 115, 123, 123, 169, 169, 193, 193, 198, 198, 208, 208, 212, 212, 255, 255, 267, 267, 268, 268, 284, 284, 292, 292, 314, 314, 319, 319, 327, 327, 353, 353, 376, 376, 395, 395, 451, 451, 463, 463, 473, 473, 490, 490, 498, 498, 511, 511, 631, 631, 648, 648], "q = (0, 1/2, 1/2)": [83, 83, 90, 90, 93, 93, 105, 105, 110, 110, 117, 117, 168, 168, 184, 184, 197, 197, 206, 206, 224, 224, 232, 232, 248, 248, 255, 255, 282, 282, 296, 296, 303, 303, 309, 309, 344, 344, 347, 347, 372, 372, 378, 378, 464, 464, 474, 474, 474, 474, 481, 481, 500, 500, 508, 508, 650, 650, 653, 653]}, "dispersion_cm-1": {"(ζ, 0, 0)": {"ζ = 0": [0, 0, 0, 84, 85, 103, 107, 113, 129, 136, 140, 142, 156, 164, 166, 168, 168, 171, 181, 186, 202, 235, 240, 250, 260, 266, 269, 273, 294, 300, 303, 304, 307, 310, 310, 311, 322, 329, 335, 343, 385, 406, 413, 416, 421, 426, 428, 438, 441, 490, 492, 503, 504, 522, 524, 544, 593, 606, 638, 666], "ζ = 1/4*": [49, 54, 66, 88, 99, 103, 107, 112, 125, 126, 130, 130, 161, 173, 176, 176, 181, 182, 191, 200, 208, 228, 236, 255, 267, 270, 270, 282, 286, 297, 298, 302, 305, 309, 315, 317, 318, 323, 334, 360, 373, 388, 407, 414, 431, 436, 441, 453, 459, 482, 496, 496, 498, 509, 520, 529, 615, 616, 638, 664], "ζ = 1/2": [82, 82, 85, 85, 95, 95, 114, 114, 115, 115, 123, 123, 169, 169, 193, 193, 198, 198, 208, 208, 212, 212, 255, 255, 267, 267, 268, 268, 284, 284, 292, 292, 314, 314, 319, 319, 327, 327, 353, 353, 376, 376, 395, 395, 451, 451, 463, 463, 473, 473, 490, 490, 498, 498, 511, 511, 631, 631, 648, 648]}, "(0, ζ, 0)": {"ζ = 0": [0, 0, 0, 84, 85, 103, 107, 111, 129, 136, 140, 142, 156, 164, 166, 168, 168, 171, 181, 186, 202, 233, 240, 250, 256, 260, 273, 284, 284, 301, 303, 304, 306, 307, 310, 310, 322, 329, 335, 343, 391, 406, 413, 416, 421, 426, 428, 438, 454, 490, 492, 499, 504, 517, 522, 544, 593, 606, 638, 666], "ζ = 1/4*": [39, 39, 67, 81, 88, 100, 111, 112, 123, 130, 135, 140, 155, 162, 165, 166, 170, 176, 181, 196, 217, 227, 230, 256, 256, 257, 268, 280, 282, 294, 297, 300, 309, 310, 313, 313, 324, 327, 331, 336, 397, 402, 404, 418, 429, 433, 435, 439, 465, 477, 486, 494, 506, 515, 525, 541, 601, 609, 646, 665], "ζ = 1/2": [66, 66, 71, 71, 111, 111, 112, 112, 125, 125, 125, 125, 152, 152, 166, 166, 178, 178, 198, 198, 215, 215, 246, 246, 260, 260, 269, 269, 278, 278, 296, 296, 317, 317, 319, 319, 320, 320, 327, 327, 401, 401, 409, 409, 432, 432, 453, 453, 467, 467, 482, 482, 511, 511, 533, 533, 610, 610, 658, 658]}, "(0, 0, ζ)": {"ζ = 0": [0, 0, 0, 84, 85, 103, 107, 111, 129, 136, 140, 142, 156, 156, 166, 168, 168, 171, 181, 188, 202, 233, 241, 250, 256, 266, 273, 284, 292, 294, 301, 303, 304, 307, 310, 310, 311, 329, 335, 342, 391, 406, 413, 416, 421, 426, 428, 438, 487, 490, 492, 499, 503, 517, 522, 524, 593, 614, 638, 666], "ζ = 1/4*": [48, 53, 86, 87, 88, 96, 107, 111, 123, 127, 130, 136, 160, 164, 164, 171, 176, 179, 188, 194, 213, 227, 231, 244, 261, 267, 270, 280, 281, 289, 290, 298, 301, 310, 313, 323, 330, 331, 333, 333, 378, 387, 392, 407, 431, 438, 439, 469, 484, 492, 498, 503, 504, 505, 506, 520, 621, 623, 640, 665], "ζ = 1/2": [77, 77, 85, 85, 90, 90, 109, 109, 116, 116, 130, 130, 169, 169, 174, 174, 193, 193, 203, 203, 216, 216, 229, 229, 253, 253, 272, 272, 281, 281, 283, 283, 311, 311, 319, 319, 322, 322, 362, 362, 373, 373, 376, 376, 451, 451, 464, 464, 473, 473, 498, 498, 511, 511, 512, 512, 637, 637, 653, 653]}}, "density_of_states": {"bin_width_cm-1": 40, "percent_of_modes": [0, 3, 12, 5, 10, 8, 8, 13, 7, 6, 2, 7, 11, 1, 0, 4, 3]}, "mean_frequency_cm-1": 305, "mean_frequency_by_element_cm-1": {"La": 127, "Fe": 258, "O": 381}, "debye_temperature_of_the_mean_frequency_K": 586, "widest_gap_cm-1": 49, "branch_groups": [{"branches": 12, "range_cm-1": [0, 142], "kinetic_energy_percent": {"La": 82}}, {"branches": 44, "range_cm-1": [150, 544], "kinetic_energy_percent": {"O": 71, "Fe": 24}}, {"branches": 4, "range_cm-1": [593, 666], "kinetic_energy_percent": {"O": 95}}], "zero_point_energy_meV_per_atom": 56.8, "vibrational_free_energy_meV_per_atom": {"50 K": 57, "100 K": 55, "200 K": 44, "298 K": 26, "600 K": -69, "1000 K": -252}, "vibrational_entropy_J_per_K_mol_atoms": {"50 K": 1.4, "100 K": 5.5, "200 K": 14.4, "298 K": 21.9, "600 K": 37.4, "1000 K": 49.8}, "isochoric_heat_capacity_J_per_K_mol_atoms": {"50 K": 3.3, "100 K": 9.0, "200 K": 16.8, "298 K": 20.4, "600 K": 23.6, "1000 K": 24.4}, "isochoric_specific_heat_at_298_K_J_per_g_K": 0.42, "mean_on_site_force_constant_N_per_m": {"La": 174, "Fe": 248, "O": 156}, "rms_displacement_along_one_axis_at_298_K_Å": {"La": 0.073, "Fe": 0.062, "O": 0.083}, "rms_displacement_along_one_axis_at_0_K_Å": {"La": 0.034, "Fe": 0.037, "O": 0.058}, "rms_displacement_by_axis_at_298_K_Å": {"La": {"a": 0.076, "b": 0.071, "c": 0.072}, "Fe": {"a": 0.063, "b": 0.062, "c": 0.062}, "O": {"a": 0.086, "b": 0.083, "c": 0.081}}}, "measured": ["The measured highest Raman-active phonon that isn't an LO mode is 642 cm⁻¹, at 80 K, by Raman scattering, on a powder (Weber et al., arXiv:1609.07987, 2016).", "A measured frequency includes anharmonicity, which a harmonic one leaves out, and a mode that the measurement doesn't see can lie higher.", "Measured: highest zone-centre phonon 641.9 cm⁻¹ (powder, 80 K, Raman)."], "structure": {"cell": {"a": 5.588, "b": 7.869, "c": 5.557}, "sites": [["La", "4c", 0.0328, 0.25, 0.4928], ["Fe", "4a", 0, 0, 0], ["O", "4c", 0.4838, 0.25, 0.5769], ["O", "8d", 0.2154, 0.541, 0.716]], "relaxed_in": "r²SCAN+U (U = 2.5 eV on Fe)", "starting_structure": "a measured one from the Crystallography Open Database"}, "ground_state": {"method": "r²SCAN+U", "program": "dft", "energy_above_hull_meV_per_atom": 0, "magnetic_order": "antiferromagnetic"}, "notes_on_the_results": {"notes": ["The optical frequencies at Γ are without the shift of the longitudinal modes, which takes none above the highest.", "The zone's boundary is listed only where a wave doubles the cell. The softest mode there has 77% of its kinetic energy on La, 12% on Fe and 12% on O, and moves the atoms mostly along a. La moves furthest.", "The forces are those of its calculated antiferromagnetic order at 0 K."]}, "run_times": {"this_property": ["r²SCAN+U single point, 81 runs (spin-polarised): from 19 s (20 atoms, 64 k-points) to 2.3 min (40 atoms, 32 k-points) on 16 vCPUs, summing to 76 min.", "PBEsol+U single point (20 atoms, 36 k-points, spin-polarised): 14 s on 4 vCPUs (AMD EPYC).", "PBEsol+U single point (20 atoms, 150 k-points, spin-polarised): 13 s on 16 vCPUs (AMD EPYC).", "PBEsol+U relaxation (20 atoms, 36 k-points, spin-polarised, 6 steps): 11 s on 16 vCPUs (AMD EPYC).", "PBEsol+U single point with band energies, 3 runs (20 atoms, 150 k-points, spin-polarised): from 12 s (bands at 10 k-points) to 22 s (bands at 94 k-points) on 16 vCPUs (AMD EPYC), summing to 49 s.", "PBEsol+U DFPT permittivity and Born charges with their ground state (20 atoms, 72 k-points, 288-point k-mesh for the field's response in a reduced basis, spin-polarised): 5.9 min on 16 vCPUs (AMD EPYC).", "phonopy, phonon spectrum and thermal properties from given force constants (20 atoms): 6 s on 4 vCPUs (AMD EPYC).", "phonopy, phonon density of states from given force constants (20 atoms): 3 s on 4 vCPUs (AMD EPYC).", "phonopy, phonon dispersion from given force constants (20 atoms): 3 s on 4 vCPUs (AMD EPYC).", "Together these used 22 vCPU-hours."]}}